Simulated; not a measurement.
{"step": "the O vacancy + H₂ → 2 H on its cations", "site": "a vacancy of O", "place": "0.5 Å into the ZnO from interface 1, ZnO(11-20) under amorphous Al₂O₃", "stack": "amorphous Al₂O₃ on ZnO(11-20)", "series": ["the reactions of one O vacancy (at O203, a vacancy of O) in a stack of amorphous Al₂O₃ on ZnO(11-20), by the reagent", "the step the O vacancy + H₂ → 2 H on its cations, at the O vacancy of ZnO in a stack of amorphous Al₂O₃ on ZnO(11-20), by its depth at interface 1, ZnO(11-20) under amorphous Al₂O₃"], "model": "The clean cell has 253 atoms and is 11.2 × 10.4 Å in the plane. It repeats 13 Å of ZnO and 12 Å of amorphous Al₂O₃, with no vacuum. The periodic stack has 13 Å of ZnO(11-20), at its own lattice, and 12 Å of amorphous Al₂O₃, with two abrupt interfaces and no hydrogen. The glass was melted and quenched between the crystal's faces, with springs to keep the crystal whole, on the learned potential NEP89, and then annealed on the learned potential PET-MAD, while a restraint kept the layers from polarising along the normal. This one was chosen from 8 that r²SCAN relaxed, by their energies, gaps, built-in fields and odd coordinations. r²SCAN aged it by keeping whichever of 210 local disturbances lowered it without ordering the glass further, and relaxed its atoms and its period. One that lowered it by 0.3 eV, at rough settings, wasn't kept. It is one model of many possible local structures. The disorder of so small a cell leaves a built-in field of about 0.7 V/nm in the film, in HSE06, which shifts its levels with depth.", "method": "Plane-wave PAW DFT in our DFT code, with waves that fade out about a cutoff of 510 eV and end at 561, the one k-point (¼, ¼, ¼) and 0.01 eV of Gaussian smearing. A model of springs sketched routes for this step, with its possible partners and the sides from which they meet. A learned potential followed those, and proposed 2 routes. The meta-GGA r²SCAN took a single point at each one's top, and relaxed the ends of the lowest 1, with all atoms free in a fixed lattice. It ran a climbing-image nudged elastic band of five inner images on 1 of them. The screened hybrid HSE06 then relaxed that route's ends and band again. The values in the double range-separated hybrid HISS are single points on HSE06's structures. The values in r²SCAN+rVV10 and the GGA RPBE are single points on r²SCAN's structures. The periodic images of each stage's fitted dipole are removed by this study's own model of layered dielectrics. Every functional's start, top and end were solved with a search for lower electronic states. This is one step at one site of one model, and another mechanism can be lower. The energies have no vibrations, tunnelling or temperature.", "known_errors": "Against 10 measured activation energies of H₂'s reaction with dangling bonds and of the H's loss, with zero-point terms, HSE06 was 0.35 eV off on average (16% of their size). That missed our marks, but beat predicting no change between like cases. The others' mean misses were: HISS 0.36 eV (17%), r²SCAN 0.39 eV (18%). At the Si and Ge of a channel, its barriers counted from H₂ in the gas were on average 0.33 eV too low (21%), and its energies to free an H atom 0.48 eV too high (18%). Some of the measured barriers count from H₂ dissolved in the oxide, which could move that first error by 0.1 eV (6%) either way. Those are all in Si, SiGe, SiC or SiO₂, and no other material's, passivant's or step's energy was checked. In 162 cases drawn at random, a wider search from another seed found a top over 0.1 eV lower in r²SCAN for 11, by up to 1.05 eV (65% of its barrier). In 124 cases, VASP's r²SCAN barrier on the same structures differed by 0.01 eV on average (0.9%). A site alone was relaxed once from the clean stack's structure, with no search for lower forms. ", "notes": ["In HSE06 and r²SCAN the start's H₂ is stretched, so it is bound to the site and not free.", "The two paths differ in whether Al146–O209, Al152–O246 and Al164–O209 change, so some of the functionals' spread may come from that."], "conventions": "The reaction energy is the end's less the start's. Each is this route's own local minimum, with the reactants or the products side by side, and their lowest form can lie well under it. Atoms keep their numbers in the clean stack, but for added ones and the site's own H, which follow those, and z runs across the layers. Each near atom is given in one periodic image, so a bond may cross the cell's edge. An IAO charge is an atom's charge in our DFT code's intrinsic atomic orbitals.", "bonds_in_HSE06": {"broken": ["Zn52–Zn60", "Zn52–Zn62", "Zn60–Zn62", "Al133–O222", "Al178–O246", "H254–H255"], "formed": ["Zn52–H254", "Zn60–H255", "Zn62–H254", "Al133–H255"]}, "barrier_eV": {"HSE06": 0.74, "HISS": 0.78, "r²SCAN": 0.71, "r²SCAN+rVV10": 0.71, "RPBE": 0.81}, "reverse_barrier_eV": {"HSE06": 1.44, "HISS": 1.59, "r²SCAN": 1.4, "r²SCAN+rVV10": 1.39, "RPBE": 1.38}, "reaction_energy_eV": {"HSE06": -0.7, "HISS": -0.81, "r²SCAN": -0.69, "r²SCAN+rVV10": -0.68, "RPBE": -0.57}, "eV over the neutral site alone and H₂ in the gas": {"start": {"HSE06": 0.69, "HISS": 0.57, "r²SCAN": 0.58, "r²SCAN+rVV10": 0.47, "RPBE": 1.18}, "top": {"HSE06": 1.43, "HISS": 1.35, "r²SCAN": 1.29, "r²SCAN+rVV10": 1.18, "RPBE": 1.99}, "end": {"HSE06": -0.01, "HISS": -0.24, "r²SCAN": -0.11, "r²SCAN+rVV10": -0.21, "RPBE": 0.61}}, "agreement_of_the_functionals": {"spread_of_the_barrier": "0.10 eV, or 14% of HSE06's barrier", "all_give_the_reaction_energy_one_sign": true}, "paths": {"HSE06": {"distance_along_it_angstrom": [0.0, 0.7, 1.65, 2.41, 3.36, 3.99, 4.79], "uncorrected_energy_eV": [0.0, 0.05, 0.26, 0.74, -0.45, -0.66, -0.7], "lengths_angstrom": {"Zn52–Zn60": [2.72, 2.71, 2.73, 2.9, 3.12, 3.24, 3.32], "Zn52–Zn62": [2.72, 2.72, 2.75, 2.88, 3.06, 3.15, 3.13], "Zn52–H254": [3.58, 3.39, 2.84, 2.33, 1.76, 1.73, 1.72], "Zn60–Zn62": [2.78, 2.81, 2.92, 3.07, 3.15, 3.1, 3.18], "Zn60–H255": [2.57, 2.64, 2.64, 2.53, 2.5, 2.13, 1.84], "Zn62–H254": [3.04, 2.7, 2.31, 2.0, 1.88, 1.85, 1.76], "Al133–O222": [1.89, 1.87, 1.87, 1.99, 2.19, 2.29, 2.32], "Al133–H254": [2.12, 2.09, 2.01, 2.23, 2.77, 3.0, 2.99], "Al133–H255": [2.3, 2.21, 1.92, 1.7, 1.64, 1.67, 1.68], "Al178–O246": [2.18, 2.18, 2.19, 2.23, 2.23, 2.25, 2.54], "H254–H255": [0.78, 0.76, 0.78, 1.09, 2.06, 2.21, 2.21]}}, "r²SCAN": {"distance_along_it_angstrom": [0.0, 0.8, 1.7, 2.41, 3.28, 4.12, 5.0], "uncorrected_energy_eV": [0.0, 0.07, 0.28, 0.71, -0.34, -0.66, -0.69], "lengths_angstrom": {"Zn52–Zn60": [2.67, 2.66, 2.7, 2.86, 3.07, 3.24, 3.33], "Zn52–Zn62": [2.67, 2.67, 2.71, 2.83, 2.99, 3.11, 3.1], "Zn52–H254": [3.52, 3.31, 2.78, 2.3, 1.75, 1.71, 1.7], "Zn60–Zn62": [2.75, 2.79, 2.91, 3.05, 3.15, 3.1, 3.19], "Zn60–H255": [2.56, 2.62, 2.62, 2.51, 2.5, 1.96, 1.78], "Zn62–H254": [3.03, 2.63, 2.28, 1.98, 1.86, 1.8, 1.73], "Al133–O222": [1.9, 1.88, 1.88, 2.0, 2.17, 2.31, 2.35], "Al133–H254": [2.1, 2.08, 2.02, 2.25, 2.74, 3.0, 2.98], "Al133–H255": [2.29, 2.15, 1.9, 1.7, 1.64, 1.67, 1.69], "Al146–O209": [2.08, 2.06, 2.07, 2.05, 2.04, 2.14, 2.48], "Al152–O246": [2.33, 2.31, 2.28, 2.24, 2.21, 2.16, 2.02], "Al164–O209": [2.5, 2.52, 2.51, 2.51, 2.5, 2.4, 2.16], "Al178–O246": [2.16, 2.17, 2.19, 2.2, 2.22, 2.25, 2.6], "H254–H255": [0.78, 0.77, 0.79, 1.11, 2.03, 2.22, 2.22]}}}, "hydrogen's_vibrations_in_r²SCAN": {"moving_atoms_with_all_others_held": ["H254", "H255"], "harmonic_modes_per_cm": {"start": [392, 520, 716, 772, 1023, 3718], "top": ["912i", 566, 884, 1045, 1181, 1484], "end": [623, 727, 801, 1043, 1444, 1673], "H₂ in the gas": [4437]}, "zero_point_energy_to_add_eV": {"barrier": {"H": -0.123, "D": -0.087}, "top_over_H₂_in_the_gas": {"H": 0.04, "D": 0.03}, "reverse_barrier": {"H": -0.071, "D": -0.051}, "reaction_energy": {"H": -0.051, "D": -0.036}}}, "rates": {"about": "Estimates as (kT/h) exp(−barrier/kT), with any zero-point term above, and with no entropy or tunnelling. They are for atoms that already lie as at that end, so the supply of a reactant isn't in them. A barrier under 0.15 eV has none, nor has a path with no top between its ends, or an end that is held or that lies over a dip. The isotope ratio is from the harmonic partition functions of the modes above. An error of 0.1 eV is a factor of 18 at 125 °C, and of 6 at 400 °C.", "forward at 125 °C": {"log10_per_second": {"HSE06": 5.1, "HISS": 4.6, "r²SCAN": 5.5, "r²SCAN+rVV10": 5.5, "RPBE": 4.2}, "spread_in_decades": 1.3, "rate_over_that_with_D_for_every_moving_H": 3.7}, "forward at 400 °C": {"log10_per_second": {"HSE06": 8.5, "HISS": 8.2, "r²SCAN": 8.8, "r²SCAN+rVV10": 8.8, "RPBE": 8.0}, "spread_in_decades": 0.8, "rate_over_that_with_D_for_every_moving_H": 2.4}, "reverse at 125 °C": {"log10_per_second": {"HSE06": -4.4, "HISS": -6.3, "r²SCAN": -3.9, "r²SCAN+rVV10": -3.8, "RPBE": -3.7}, "spread_in_decades": 2.6, "rate_over_that_with_D_for_every_moving_H": 2.0}, "reverse at 400 °C": {"log10_per_second": {"HSE06": 2.9, "HISS": 1.8, "r²SCAN": 3.2, "r²SCAN+rVV10": 3.3, "RPBE": 3.3}, "spread_in_decades": 1.5, "rate_over_that_with_D_for_every_moving_H": 1.6}}, "electrons_in_HSE06": {"gap of ZnO, eV": 2.52, "start": {"iao_charges": {"H254": -0.09, "H255": 0.12, "Al133": 1.18, "Zn60": 1.1, "Zn62": 1.15, "Zn52": 1.12}, "localised orbitals over the valence edge of ZnO": [{"eV": 1.06, "spin": "both", "filling": 1.0, "largest_shares": {"Zn60": 0.17, "Zn52": 0.17, "Zn62": 0.16, "O96": 0.05}}]}, "top": {"iao_charges": {"H254": -0.24, "H255": -0.27, "Al133": 1.15, "Zn60": 1.33, "Zn62": 1.35, "Zn52": 1.21}, "localised orbitals over the valence edge of ZnO": [{"eV": 1.19, "spin": "both", "filling": 1.0, "largest_shares": {"H255": 0.23, "H254": 0.15, "Zn52": 0.11, "Zn60": 0.08}}]}, "end": {"iao_charges": {"H254": -0.61, "H255": -0.39, "Al133": 1.11, "Zn60": 1.49, "Zn62": 1.46, "Zn52": 1.42}, "localised orbitals over the valence edge of ZnO": [{"eV": 0.0, "spin": "both", "filling": 1.0, "largest_shares": {"H254": 0.13, "H255": 0.11, "O96": 0.07, "O98": 0.07}}]}}, "ends_in_HSE06": {"start": [{"atom": "H254", "bonds_angstrom": {"H255": 0.776}}, {"atom": "H255", "bonds_angstrom": {"H254": 0.776}}, {"atom": "Al133", "bonds_angstrom": {"O188": 1.728, "O194": 1.75, "O214": 1.761, "O222": 1.891}, "bond_angles_degrees": [88.1, 88.2, 89.1, 119.4, 119.9, 120.4]}, {"atom": "Zn60", "bonds_angstrom": {"O100": 1.994, "O187": 2.11, "O250": 2.111, "Zn52": 2.719, "Zn62": 2.779}}, {"atom": "Zn62", "bonds_angstrom": {"O114": 1.991, "O98": 2.011, "O122": 2.071, "Zn52": 2.722, "Zn60": 2.779}}, {"atom": "Zn52", "bonds_angstrom": {"O96": 2.011, "O110": 2.033, "O105": 2.049, "Zn60": 2.719, "Zn62": 2.722}}], "end": [{"atom": "H254", "bonds_angstrom": {"Zn52": 1.715, "Zn62": 1.764}, "bond_angles_degrees": [128.1]}, {"atom": "H255", "bonds_angstrom": {"Al133": 1.685, "Zn60": 1.835}, "bond_angles_degrees": [141.1]}, {"atom": "Al133", "bonds_angstrom": {"H255": 1.685, "O194": 1.759, "O214": 1.77, "O188": 1.771}, "bond_angles_degrees": [95.9, 102.7, 110.0, 112.4, 114.4, 119.1]}, {"atom": "Zn60", "bonds_angstrom": {"H255": 1.835, "O187": 2.0, "O250": 2.007, "O100": 2.039}, "bond_angles_degrees": [86.8, 93.5, 99.8, 108.9, 120.3, 146.5]}, {"atom": "Zn62", "bonds_angstrom": {"H254": 1.764, "O114": 1.915, "O98": 1.979, "O122": 2.009}, "bond_angles_degrees": [94.4, 95.9, 102.4, 109.2, 114.8, 138.6]}, {"atom": "Zn52", "bonds_angstrom": {"H254": 1.715, "O96": 1.961, "O105": 1.964, "O110": 1.969}, "bond_angles_degrees": [91.3, 107.6, 108.0, 113.7, 115.4, 120.1]}]}, "near_atoms_in_HSE06_angstrom": {"start": {"H255": [-0.63, 1.14, 0.5], "H254": [-0.48, 0.46, 0.17], "Al133": [1.62, 0.72, 0.35], "O214": [1.12, 0.44, 2.01], "Zn60": [-1.5, 0.46, -1.83], "O188": [2.42, -0.54, -0.52], "Zn62": [0.17, -1.76, -1.8], "O194": [1.43, 2.3, -0.38], "O187": [-2.84, -0.28, -0.38], "Al148": [-0.16, -0.47, 2.87], "O127": [-1.56, 0.61, 2.75], "O206": [-1.11, 2.91, 0.87], "O114": [1.29, -2.92, -0.64], "Zn52": [0.88, 0.5, -3.14], "O122": [-1.72, -2.57, -1.6], "Zn61": [0.2, 3.11, -1.66], "O250": [-1.67, 2.57, -1.72], "O222": [3.3, 1.29, 1.0], "Al178": [2.59, 1.2, 2.77], "Al151": [0.18, 3.6, 1.78], "Al150": [-2.44, 3.23, -0.19], "Zn58": [3.81, 0.53, -1.67], "Al152": [3.05, 2.99, 0.07], "O110": [1.07, 2.52, -3.32], "O246": [1.96, 3.17, 2.08], "O100": [-2.72, 0.01, -3.34], "O105": [2.86, 0.0, -3.27], "Al157": [-4.3, 0.7, -0.16], "O98": [1.03, -2.62, -3.4], "O128": [-3.96, 2.38, -0.46], "Zn54": [2.87, -1.99, -3.26], "O96": [0.09, 0.03, -4.93], "Zn48": [0.07, -1.94, -4.95]}, "top, those over 0.1 Å from the start": {"H255": [0.0, 0.0, 0.0], "H254": [-0.01, -0.03, -1.09], "Al133": [1.53, 0.65, 0.37], "Zn60": [-1.67, 0.58, -1.81], "Zn62": [0.15, -1.9, -1.81]}, "end, those over 0.1 Å from the start": {"H255": [-0.34, 0.16, -0.26], "H254": [0.02, -0.32, -2.39], "Al133": [1.22, 0.57, 0.2], "O214": [0.97, 0.35, 1.94], "Zn60": [-1.63, 0.6, -1.49], "Zn62": [0.2, -1.98, -1.81], "O194": [1.4, 2.2, -0.44], "O187": [-2.94, -0.32, -0.28], "Al148": [-0.3, -0.53, 2.86], "Zn52": [1.09, 0.57, -3.39], "O222": [3.26, 1.23, 1.1], "Al178": [2.45, 0.89, 2.72], "Zn58": [3.75, 0.52, -1.58], "Al152": [2.95, 2.88, 0.21], "O246": [1.92, 3.25, 1.93], "O100": [-2.62, 0.05, -3.19]}}, "run_times": ["r²SCAN relaxation in our DFT code (253 atoms): 73 s on 16 vCPUs (AMD EPYC).", "r²SCAN single point with a search for lower states in our DFT code, 5 runs (252 to 254 atoms): 106 to 697 s each on 16 vCPUs (AMD EPYC, AMD EPYC 9755, Intel Xeon).", "sketches of the reaction's routes from a model of springs: 4 s on 2 vCPUs (AMD EPYC).", "searches for saddles and their ends with a learned potential, and not DFT (254 atoms): 42 s on one shared H100.", "r²SCAN single point in our DFT code, 2 runs (254 atoms): 83 to 84 s each on 16 vCPUs (AMD EPYC 9755).", "r²SCAN relaxation of a reaction's end in our DFT code, 3 runs (252 to 254 atoms): 139 to 206 s each on 16 vCPUs (Intel Xeon).", "r²SCAN elastic band in our DFT code (254 atoms): 1,173 s on 16 vCPUs (Intel Xeon).", "HSE06 relaxation in our DFT code (253 atoms): 286 s on 16 vCPUs (AMD EPYC).", "HSE06 single point with a search for lower states in our DFT code (253 atoms): 45 s on one H200.", "HSE06 relaxation of a reaction's end in our DFT code, 3 runs (252 to 254 atoms): 289 to 1,063 s each on 16 vCPUs (AMD EPYC, Intel Xeon).", "HSE06 elastic band in our DFT code (254 atoms): 6,303 s on 32 vCPUs (Intel Xeon).", "HSE06 single point with a search for lower states in our DFT code, 3 runs (254 atoms): 644 to 1,048 s each on 32 vCPUs (AMD EPYC, Intel Xeon).", "HSE06 single point with a search for lower states in our DFT code (252 atoms): 33 s on one H100.", "HISS single point with a search for lower states in our DFT code, 3 runs (254 atoms): 727 to 1,224 s each on 32 vCPUs (AMD EPYC, Intel Xeon).", "HISS single point with a search for lower states in our DFT code (253 atoms): 56 s on one H200.", "HISS single point with a search for lower states in our DFT code (252 atoms): 47 s on one H100.", "RPBE single point with a search for lower states in our DFT code, 5 runs (252 to 254 atoms): 68 to 220 s each on 16 vCPUs (AMD EPYC, Intel Xeon).", "r²SCAN+rVV10 single point with a search for lower states in our DFT code, 5 runs (252 to 254 atoms): 118 to 292 s each on 16 vCPUs (AMD EPYC, AMD EPYC 9755, Intel Xeon).", "r²SCAN displacements of hydrogen in our DFT code, 3 runs (254 atoms): 268 to 663 s each on 16 vCPUs (AMD EPYC, AMD EPYC 9755, Intel Xeon)."]}